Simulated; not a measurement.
{"formula": "SrMg2RuGa", "space_group": "P4/mmm", "property": "plasma frequency and Fermi velocity", "method": {"name": "r²SCAN", "program": "The DFT code and BoltzTraP2 26.3.1", "known_error": "In our tests on 28 metals, its plasma frequencies missed the measured ones by 13% in the median and were mostly too high, most of all in the magnets Fe and FeSn, at 1.7 and 2.6 times the measured."}, "notes": ["BoltzTraP2 interpolated the bands from 168 irreducible k-points. The sums over the Fermi surface are at 300 K, without spin–orbit coupling. The plasma frequency is Drude's, unscreened. All electrons are taken to have one mean free path λ, which isn't calculated. Correlations that make electrons heavier are left out."], "values": {"plasma_frequency_eV": 4.11, "rms_fermi_velocity_1e5_m_per_s": 7.07, "resistivity_times_mean_free_path_1e-16_ohm_m2": 21.5, "lowest_plasma_frequency_eV": 3.81, "highest_plasma_frequency_eV": 4.66, "resistivity_times_mean_free_path_along_best_axis_1e-16_ohm_m2": 16.9, "resistivity_times_mean_free_path_along_worst_axis_1e-16_ohm_m2": 24.9}, "structure": {"cell": {"a": 4.992, "c": 4.849}, "sites": [["Sr", "1a", 0, 0, 0], ["Mg", "2e", 0, 0.5, 0.5], ["Ru", "1d", 0.5, 0.5, 0.5], ["Ga", "1c", 0.5, 0.5, 0]], "relaxed_in": "r²SCAN", "starting_structure": "a calculated one from the Alexandria database"}, "ground_state": {"method": "r²SCAN", "program": "dft", "energy_above_hull_meV_per_atom": 80, "magnetic_order": "none"}, "notes_on_the_results": {"notes": ["The plasma frequency is 3.81 eV in the ab plane and 4.66 along c, with a root mean square of 4.11. On their own k-mesh, these sums have 0.31 states per eV and atom at the Fermi level.", "The resistivity times λ is 24.9 × 10⁻¹⁶ Ω m² in the ab plane and 16.9 along c, with a harmonic mean of 21.5."]}, "run_times": {"this_property": ["r²SCAN single point with band energies, 3 runs (5 atoms, 360 k-points): from 12 s (bands at 70 k-points) to 33 s (bands at 320 k-points) on 4 vCPUs (Intel Xeon), summing to 59 s.", "BoltzTraP2, band interpolation and Boltzmann transport, 2 runs (5 atoms, 4 bands): 8 s (168 irreducible k-points) and 9 s (70 irreducible k-points) on 4 vCPUs (Intel Xeon).", "Together these used 5.1 vCPU-minutes."]}}